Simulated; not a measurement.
{"formula": "Mg3MoN4", "space_group": "Pmn2_1", "property": "doping limits", "method": {"name": "r²SCAN supercells of the charged native defects, at one k-point, corrected for their size, and set against HSE06's band edges", "program": "VASP 6.6.1, with our DFT code for the band edges and the permittivity, and pydefect 0.10.1 for the correction", "known_error": "Where two crystals' limits differed by 0.75 eV or more, the one with the lower value had reached the higher measured carrier density in 26 of 26 p-type pairs, mostly against three oxides, and 36 of 47 n-type ones, and in wide gaps the limits can be too hopeful by 0.7 eV or more."}, "notes": ["The limits are from vacancies of Mg, Mo and N; the vacancy of a whole MoN₄ ion; interstitial Mg, Mo and N; the antisites N on Mg, N on Mo, Mg on N, Mo on N, Mo on Mg and Mg on Mo. Net charges are in brackets, with any spin. With its electrons paired, each is taken at its usual charges, or, if it has none, at growing charges of both signs, up to one that is too great for it, and beyond 4 only as far as its ions' full charges lead. Unpaired electrons are tried where one of those states has a level for them. A listed state needn't be the defect's stable one anywhere in the gap, and at a high charge may include carriers that the host traps beside it. No molecular ion was calculated as an interstitial. The supercell has 64 atoms, and its images lie 10.3 Å apart. There, at one mean-value k-point, away from Γ, VASP relaxed 174 defect structures with PBEsol, and then, with r²SCAN, each defect's best at each charge that it held. A relaxation stops, often at its first step in the second functional, once it is predicted to gain under 4 meV more in the first or 8 meV in the second, and that gain is counted. One that runs out of steps may have up to 50 meV left. The size correction (after Kumagai and Oba) uses a static permittivity of 8.6 to 10.8 by axis.", "A limit is the Fermi level at which the first of these native defects costs nothing, and says nothing of whether a dopant dissolves or is shallow.", "Aligned by the mean electrostatic potential, HSE06's valence-band top lies 0.54 eV below r²SCAN's, and its conduction-band bottom 0.25 eV above r²SCAN's, whose gap is 3.46 eV with the supercell's settings. HSE06 can make a gap this wide too narrow, and both limits too hopeful. In our tests the limits were up to 0.7 eV too hopeful in main-group oxides and nitrides, and the gaps fell shortest in salts, while those of titanates and a tantalate were about right. The chemical potentials are bounded by the crystal's competing phases, calculated in our DFT code with r²SCAN at 0 K, and by N₂ at 1000 K and 1 bar, with free energies from CODATA and the NIST-JANAF tables. Any lower form of its own formula is ignored.", "The remaining notes are on the crystal's structure and ground state.", "The gap in r²SCAN is typically 20 to 30% too narrow, by our tests."], "caution": "Some of these results are doubtful; see the notes after them.", "values": {"host_band_gap_eV": 4.25, "p_type_limit_above_valence_band_eV": 1.15, "n_type_limit_below_conduction_band_eV": -0.02, "growth_for_these_limits": "the one that needs the least gas", "are_only_lower_bounds": true}, "structure": {"cell": {"a": 6.726, "b": 5.816, "c": 5.229}, "sites": [["Mg", "2a", 0, 0.1612, 0], ["Mg", "4b", 0.2476, 0.3309, 0.4993], ["Mo", "2a", 0, 0.8293, 0.4906], ["N", "2a", 0, 0.1351, 0.5969], ["N", "2a", 0, 0.8266, 0.1381], ["N", "4b", 0.2305, 0.6774, 0.5976]], "relaxed_in": "r²SCAN", "starting_structure": "a calculated one from the Materials Project"}, "ground_state": {"method": "r²SCAN", "program": "our DFT code", "energy_above_hull_meV_per_atom": 0, "magnetic_order": "none"}, "notes_on_the_results": {"notes": ["p-type limit: 1.15 eV, counted from the valence-band top into the gap. With the Fermi level there, interstitial Mg (2+) costs nothing. This is with chemical potentials, counted from the elements at 0 K, of −0.87 eV for Mg, −1.40 eV for Mo and −1.00 eV for N, in equilibrium with solid Mg₃N₂ from the Materials Project and solid MgMoN₂ from the Materials Project. By these energies the crystal can't form from N₂ at 1000 K and 1 bar (−1.03 eV for N), so the growth that needs the least of that gas is taken, whether or not it is the best. For p-type doping it is usually the worst.", "In that growth, with the Fermi level at the valence-band top, the formation energies, in the order in which the donors would pin it, are −2.30 eV for interstitial Mg (2+), −2.51 eV for Mg on N (3+), −2.43 eV for Mo on Mg (3+, spin 1/2), −3.23 eV for Mo on Mg (4+), −1.99 eV for Mg on N (4+, spin 1/2), −0.90 eV for the N vacancy (2+, spin 1/2), −2.13 eV for Mg on N (5+), −0.30 eV for the N vacancy (+), −1.47 eV for the MoN₄ vacancy (5+, spin 1/2), −1.48 eV for the MoN₄ vacancy (6+), −0.69 eV for the N vacancy (3+), −1.00 eV for interstitial Mo (5+, spin 1/2), −0.33 eV for Mg on N (2+, spin 1/2), −0.91 eV for interstitial Mo (6+), −0.58 eV for Mo on N (6+, spin 1/2), −0.32 eV for Mo on N (5+), −0.22 eV for Mo on N (7+), 0.42 eV for Mo on N (4+, spin 1/2), 1.36 eV for interstitial N (3+), 1.64 eV for Mo on N (3+), 0.77 eV for interstitial Mg (+, spin 1/2), 1.61 eV for interstitial N (2+, spin 1/2), 4.01 eV for N on Mg (4+, spin 1/2), 3.93 eV for N on Mg (3+), 3.10 eV for Mo on N (2+, spin 1/2), 2.25 eV for interstitial N (+), 4.91 eV for N on Mg (2+, spin 1/2), 8.99 eV for N on Mo (3+), 6.60 eV for N on Mo (2+, spin 3/2), 3.33 eV for Mg on N (+), 5.55 eV for Mo on N (+), 5.68 eV for N on Mg (+) and 7.06 eV for N on Mo (+, spin 1). Where a defect costs more at a greater charge, by these energies it never takes that charge with the Fermi level in the gap. Interstitial Mg (2+) has 6 N at 2.20 to 2.39 Å and 3 Mg at 2.41 to 2.49 Å.", "n-type limit: −0.02 eV, counted from the conduction-band bottom into the gap, and so inside the band. Only with the Fermi level there would the Mg vacancy (2−) cost nothing. In a gap this wide, the error in that edge leaves it open whether n-type doping is hindered. This is in the same growth.", "In that growth, with the Fermi level at the conduction-band bottom, the formation energies, in the order in which the acceptors would pin it, are 0.04 eV for the Mg vacancy (2−), 0.92 eV for Mg on Mo (4−), 1.27 eV for Mg on Mo (3−, spin 1/2), 2.31 eV for interstitial N (3−), 3.22 eV for N on Mg (3−), 3.61 eV for the N vacancy (3−), 7.27 eV for the Mo vacancy (6−), 6.56 eV for the Mo vacancy (5−, spin 1/2), 2.76 eV for the N vacancy (2−, spin 1/2), 2.81 eV for interstitial N (2−, spin 1/2), 6.70 eV for N on Mo (4−, spin 1/2), 3.48 eV for N on Mg (2−, spin 1/2), 2.02 eV for the N vacancy (−, spin 1), 6.19 eV for N on Mo (3−), 2.37 eV for interstitial N (−), 7.64 eV for Mg on N (3−), 7.93 eV for Mo on N (3−), 6.52 eV for N on Mo (2−, spin 1/2), 3.41 eV for the Mg vacancy (−, spin 1/2), 7.59 eV for Mo on N (2−, spin 1/2), 4.86 eV for N on Mg (−), 6.32 eV for Mg on N (−), 7.21 eV for N on Mo (−) and 7.68 eV for Mo on N (−). Where a defect costs more at a greater charge, by these energies it never takes that charge with the Fermi level in the gap. Around the Mg vacancy (2−), its 4 nearest N (at first 2.08 to 2.11 Å away) move about 0.2 Å outwards.", "N on Mo (4+) is left out, since it doesn't hold that charge here, and takes electrons from the valence band or from distant atoms. N on Mg (5−), N on Mg (4−), N on Mo (5−) and Mg on N (2−) are left out, since each doesn't hold that charge here, and gives electrons to the conduction band or to distant atoms. Whether a defect holds a charge was tested only in PBEsol or r²SCAN, so a state that is left out might be held with the Fermi level between r²SCAN's band edge and HSE06's. The n-type limit lies beyond r²SCAN's own band edge, so such a state could pin the Fermi level sooner. A hole or an electron in a wide orbital that is made of a band's own states is taken to move with that band's edge from r²SCAN to HSE06. The formation energies above include that change, which is 0.51 eV for the N vacancy (3−), 0.25 eV for the N vacancy (2−, spin 1/2), 0.54 eV for the Mg vacancy (−, spin 1/2) and 1.02 eV for Mg on N (3−).", "A self-trapped electron in the perfect crystal, which isn't counted here, costs nothing with the Fermi level 0.30 eV below the conduction-band bottom, so by this method it pins the Fermi level there first.", "The remaining notes are on the crystal's structure and ground state.", "Learned potentials relaxed some other structures of this formula and put them higher, and DFT didn't calculate them, so one may still be lower."]}, "run_times": {"this_property": ["Our DFT code, r²SCAN single point (16 atoms, 48 k-points): 7 s on 4 vCPUs (AMD EPYC 9R45).", "Our DFT code, HSE06 single point with band energies (16 atoms, 36 k-points, bands at 6 k-points): 66 s on 16 vCPUs (AMD EPYC).", "Our DFT code, r²SCAN single point with band energies (16 atoms, 108 k-points, bands at 4 k-points): 15 s on 4 vCPUs (AMD EPYC).", "Our DFT code, r²SCAN DFPT Γ-point phonons, permittivity and Born charges with their ground state (16 atoms, 48 k-points, further k-points of its own for the field's response): 91 s on 4 vCPUs (Intel Xeon 6975P-C).", "pydefect, finite-size charge corrections, 236 runs: 2 to 4 s each on 4 vCPUs, summing to 8.2 min.", "Its runs, timed or not, include those on the perfect crystal, and any on an element, but not those behind its hull of competing phases."]}}